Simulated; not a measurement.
{"formula": "Ag6CuCl8", "space_group": "P-1", "property": "orbital make-up of the electronic states", "method": {"name": "r²SCAN+U+rVV10 (U = 3 eV on Cu), with Löwdin's projections of the states", "program": "our DFT code", "known_error": "In our tests on eleven compounds of Cr to Ni, VASP's U, which acts on other orbitals than our DFT code's, gave the d states 1 to 9 points more of the valence edge, in one made the lowest empty state another band's, and moved the d states' centre up by up to 0.4 eV and the anion's p down by up to 0.6 in the five where those were compared, while another choice of orbitals often changes a share by 10 to 60% of itself."}, "notes": ["Our DFT code projects the states on free atoms' orbitals, made orthogonal by Löwdin's method, and our own script averages over energy, so counts and shares are approximate.", "A shell's centre is the mean energy of the middle 80% of its filled states, over all its element's atoms, and its marks are the means around their 10% and 90% points. Its count includes its share of the bonds, so a formally empty shell has one too.", "Energies are from the valence-band top, and states are counted down to −12 eV, or −17 for Cl 3p. A shell may have gaps between its marks, so its centre is a mean and needn't be a level. Weight in a distant band can pull a mark far out, and the centre too.", "The U lowers the filled states of the shell that it acts on and raises the empty ones, so these figures depend on its size.", "The shares of the highest filled and the lowest empty state are means over any states that are degenerate with them. Those within 0.3 eV can differ, since a flatter band nearby can outweigh that state.", "The rest of the states lies in shells that aren't named, such as most elements' outer s, or in no orbital, as between the atoms. Most metals' empty p shells aren't projected on, so their neighbours' counts and shares take in part of that weight.", "The remaining notes are on the crystal's structure and ground state.", "In our tests on five chlorides and bromides, the gap in r²SCAN with a U was up to 1.5 eV too narrow.", "r²SCAN+U+rVV10 can choose the wrong magnetic order, or give one to a crystal that really has none.", "Where Cu is beyond divalent, the gap and the moments can be false: r²SCAN with a U gave both to LaCuO₃, whose films are paramagnetic metals (Wang et al., arXiv:2504.07369, 2025)."], "caution": "The crystal's structure or ground state is in some doubt; see the notes after the results.", "values": {"filled_shells": {"Ag 4d": {"electrons_per_atom": 9.9, "centre_eV": -2.32, "lower_mark_eV": -4.1, "upper_mark_eV": -1.0}, "Cu 3d": {"electrons_per_atom": 9.5, "centre_eV": -3.83, "lower_mark_eV": -5.5, "upper_mark_eV": -2.2}, "Cl 3p": {"electrons_per_atom": 5.6, "centre_eV": -3.28, "lower_mark_eV": -5.1, "upper_mark_eV": -0.8}}, "shares_within_0.3_eV_of_the_valence_band_top_percent": {"Cl 3p": 50, "Ag 4d": 48, "Cu 3d": 1, "the rest": 2}, "shares_within_0.3_eV_of_the_conduction_band_bottom_percent": {"Cu 3d": 43, "Cl 3p": 42, "Ag 4d": 12, "the rest": 3}, "shares_of_the_highest_filled_state_percent": {"Cl 3p": 51, "Ag 4d": 48, "Cu 3d": 1, "the rest": 1}, "shares_of_the_lowest_empty_state_percent": {"Cu 3d": 46, "Cl 3p": 39, "Ag 4d": 11, "the rest": 4}}, "structure": {"cell": {"a": 3.775, "b": 8.141, "c": 11.547, "alpha": 95.07, "beta": 89.66, "gamma": 102.62}, "sites": [["Ag", "2i", 0.3178, 0.6332, 0.112], ["Ag", "2i", 0.6995, 0.3898, 0.5573], ["Ag", "2i", 0.3545, 0.7409, 0.7508], ["Cu", "1a", 0, 0, 0], ["Cl", "2i", 0.1356, 0.2985, 0.0528], ["Cl", "2i", -0.1143, 0.7523, 0.5821], ["Cl", "2i", 0.2285, 0.4077, 0.7268], ["Cl", "2i", 0.3751, 0.9672, 0.146]], "relaxed_in": "r²SCAN+U+rVV10 (U = 3 eV on Cu)", "starting_structure": "a calculated one from the Alexandria database"}, "ground_state": {"method": "r²SCAN+U+rVV10", "program": "our DFT code", "energy_above_hull_meV_per_atom": 49, "magnetic_order": "antiferromagnetic", "kind_of_order_is_decided_in_this_method": false}, "notes_on_the_results": {"notes": ["The remaining notes are on the crystal's structure and ground state.", "The crystal's relaxation moved far from the starting structure.", "The magnetic order is undecided, since the lowest states are too close to rank with confidence.", "The electrons with a U may settle in several states, and this is the lowest that a search found in this cell."]}, "run_times": {"this_property": ["Our DFT code, r²SCAN+U+rVV10 single point with density of states (30 atoms, 96 k-points, 315-point k-mesh for the density of states, spin-polarised): 8.9 min on 16 vCPUs (Intel Xeon)."]}}